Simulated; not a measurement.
{"property": "hyperfine couplings of a paramagnetic defect, as ESR and ENDOR would see them", "host": "hafnon, HfSiO₄", "formula": "HfSiO4", "defect": "a vacancy of O next to a vacancy of O", "symbol": "v_O–v_O", "charge": -1, "spin_S": "1/2", "method": "Every coupling is calculated by DFT, and not measured, in the plane-wave PAW program VASP 6.6.1 (a patched build), with the tensors as in Szász, Hornos, Marsman and Gali (Phys. Rev. B 88, 075202). Each is under its method's name: the screened hybrid HSE06; DD-PBE0, an unscreened hybrid with a share of 1/ε∞ = 0.269 of exact exchange (with ε∞ from r²SCAN in our DFT code); the meta-GGA r²SCAN; or the GGA PBEsol. With less exact exchange a trapped carrier tends to spread further. The cell has 180 sites, on r²SCAN's lattice from our DFT code, with the Γ point alone, a cutoff of 400 eV and the PAW files Hf_sv, O and Si_GW. The starting structure and the spin came from an earlier search over sites, shapes and spins, in r²SCAN and HSE06 in our DFT code. HSE06 relaxed it at that spin, aiming at forces under 0.05 eV/Å. Each method was then made self-consistent at that one structure and spin, from HSE06's orbitals. The contact term includes VASP's perturbative term for the core's polarisation at O, which VASP finds with a GGA's potential in every method. It leaves out the frozen core's polarisation at Hf and Si. No quadrupole coupling is given for Hf, as the field gradient there depends too much on the PAW file or on spin–orbit coupling. The calculation is scalar-relativistic, with no spin–orbit coupling, and so has no g shift and no orbital term. It has no vibrations either. Nuclear spins, moments and abundances are from EasySpin's table, after Stone (IAEA INDC(NDS)-0658 and 0650).", "lab_check": "Couplings of a host's own d metal, or of a guest like it, with spin in its d shell are hardly checked, and may be as poor as those of other transition metals. For transition-metal guests' own nuclei, the method missed its check against 28 measured couplings: HSE06's median error in a coupling's size was 39%, with 8 within 30%. DD-PBE0's was 39%, r²SCAN's 51% and PBEsol's 48%. Even the 16 d³ and d⁵ ions of V to Fe, which have little orbital moment, were all too small in size in HSE06, by 30 to 57%. The 5 d⁷ and d⁸ ions of Co, Ni and Cu, whose orbital term is left out, were all too large, by 15 to 216%. For nuclei other than transition-metal guests' own, the method passed its check against 73 measured couplings of 45 centres: HSE06's median error in a coupling's size was 7%, with 65 within 30%. DD-PBE0's was 7%, r²SCAN's 10% and PBEsol's 19%. HSE06's median error in 16 measured quadrupole couplings' sizes was 8%, and 58 of 71 centres had the point group of their source's model. Signs weren't checked, and many of the measured values were read from abstracts or from others' tables. Another 8 measured centres have no finished calculation.", "known_error": "In tests in HSE06 on a few centres, the largest coupling of the atom with the most spin changed by up to 7% in a cell twice as large (5 centres, in SiC, AlN, Si₃N₄ and HfO₂), by up to 3% with a higher cutoff and finer grids (9 centres), and by under 1% when relaxed further (10). In the first two of those tests, weaker couplings changed by up to 11% and 6%. All of those were at the Γ point. For five more centres in smaller cells of InGaZnO₄, In₂O₃ and ZnO, three of them at a mean-value point, the higher cutoff and finer grids changed none by over 4%. In narrower gaps the spin reaches further, and the errors are larger: for Se⁺ in Si, in PBEsol, 512 sites on a mesh changed the nearest Si's coupling by about 20%, and a weaker one by over a factor of two. Each PAW file was tested on a few small radicals or free ions, against all-electron X2C in PySCF in the same functional, with the coupling's operator by our own code. Each isotope below has VASP's error in a for the worst test with s-like spin, and for the worst with pure p or d spin, whose a comes from polarisation alone, where there was such a test. Those errors are percentages of the all-electron HSE06 value, and a positive one lies on the side away from zero. With p or d spin, much of r²SCAN's and PBEsol's difference from HSE06 in a is this error in the core's treatment, so b and the atoms' spins compare the functionals more fairly. The field gradients weren't tested in that way. Quadrupole couplings of B, Zn, Ga, Ge and In may be somewhat off. Searching 61 defects again, with three times the random moves, found a lower state at 7 of their 183 stable charges (4%).", "definitions": "Couplings are for H = S·A·I, with the state's whole spin S, and include the sign of the isotope's magnetic moment. The isotropic part a is the contact term. The axial part b is half of the dipolar principal value of largest size, so an axial tensor has a + 2b along its axis and a − b across it. At g = 2, 28.0 MHz splits a line by 1 mT. Vzz is the electric field gradient's principal value of largest size, and η is |Vxx − Vyy|/|Vzz|. In the methods other than HSE06, b and Vzz are from the principal values whose axes lie nearest to HSE06's. An atom's spin is the net spin, in electrons, of all the space that is nearer to it than to any other atom, so a vacancy's is shared among its neighbours. The parts by angular momentum are those within its PAW sphere, which misses much of a diffuse orbital and can take in some of a neighbour's. Places are in Å from the defect's middle. They and the axes are in the Cartesian frame of the primitive cell below. A small v is a vacancy.", "notes": ["In the search this charge was never the lowest, at any Fermi level in the gap, so it would be seen only out of equilibrium, as after light or irradiation.", "Spin lies in the d shell of Hf. Except in high-spin d⁵ and octahedral d³, the missing orbital term can change its couplings by up to a factor of three, or even their sign."], "structure_in_HSE06": {"in_words": "A 3-fold site of O is empty. A 3-fold site of O is empty. The two empty sites are 2.83 Å apart. Of the host's other atoms, these have drawn together: Si–Hf from 3.61 to 3.02 Å.", "atoms_as_element_x_y_z_spin": ["Si 0.57 -1.93 -0.22 0.09", "Si 0.37 1.02 -1.71 0.10", "Hf 0.62 0.82 1.02 0.34", "Hf -2.66 1.03 -0.36 0.04", "Hf 0.63 -2.27 2.66 0.13", "O 0.59 -3.33 0.76 0.01", "O -1.45 0.98 1.47 0.02", "O 1.78 1.02 -0.78 0.03", "O 0.59 -0.19 3.03 0.04", "O 1.80 -2.15 -1.37 0.00", "O 0.52 -0.15 -2.90 0.00", "O 0.56 2.23 -2.88 0.01", "O -0.62 -2.24 -1.39 0.02", "O -2.66 -0.16 -2.23 0.00", "O -1.46 -2.22 2.24 0.00", "O 0.62 3.07 0.77 0.02", "O -2.69 2.26 -2.24 0.01", "O 2.70 -2.25 2.27 0.02"]}, "spin_on_all_atoms_by_element": {"HSE06": {"Hf": 0.54, "O": 0.26, "Si": 0.2}, "DD-PBE0": {"Hf": 0.54, "O": 0.26, "Si": 0.2}, "r²SCAN": {"Hf": 0.53, "O": 0.27, "Si": 0.2}, "PBEsol": {"Hf": 0.51, "O": 0.28, "Si": 0.2}}, "isotopes": {"²⁹Si": {"I": "1/2", "γ/2π_MHz/T": -8.465, "natural_abundance_percent": 4.6832, "tests_on_radicals": {"with s-like spin": {"all_electron_a_in_HSE06_MHz": -416, "VASP's_error_percent": {"HSE06": 1, "r²SCAN": -5, "PBEsol": 2}}, "with pure p spin": {"all_electron_a_in_HSE06_MHz": -145, "VASP's_error_percent": {"HSE06": 3, "r²SCAN": -15, "PBEsol": 8}}, "VASP's_error_in_b_in_HSE06_percent": -1}}, "¹⁷⁷Hf": {"I": "7/2", "γ/2π_MHz/T": 1.728, "Q_barn": 3.37, "natural_abundance_percent": 18.6, "tests_on_radicals": {"with pure d spin": "none", "with s-like spin": {"all_electron_a_in_HSE06_MHz": 511, "VASP's_error_percent": {"HSE06": 10, "r²SCAN": 10, "PBEsol": 12}}, "VASP's_error_in_b_in_HSE06_percent": -7}}, "¹⁷O": {"I": "5/2", "γ/2π_MHz/T": -5.774, "Q_barn": -0.0256, "natural_abundance_percent": 0.038, "tests_on_radicals": {"with s-like spin": {"all_electron_a_in_HSE06_MHz": -275, "VASP's_error_percent": {"HSE06": 3, "r²SCAN": 15, "PBEsol": 6}}, "with pure p spin": {"all_electron_a_in_HSE06_MHz": -58.8, "VASP's_error_percent": {"HSE06": 5, "r²SCAN": 69, "PBEsol": 19}}, "VASP's_error_in_b_in_HSE06_percent": 2}}}, "about_the_shells": "No symmetry was imposed on the runs. The approximate point group has those of the crystal's operations that keep the nearby atoms within 0.07 Å (0.2 Å in a flexible network, if its bonds match), and the main spins and their couplings within 15%, in HSE06 or on a mesh if one was run. Spins and tensors are averaged over it, since the supercell and its k-point often have less symmetry than the defect. Where they split like nuclei by more than that, the group found is too low. A shell is the nuclei of one element that lie about as far from the defect's middle and whose principal values match within about 5% of the largest, by symmetry or by chance. Its values are their mean, and its place, neighbours and axis are those of one of them. Only the defect's own atoms, those with the most spin and the most strongly coupled are given, and none that lies nearly as close to the defect's image in the next cell. The values are for one frozen structure, whose spin can be gathered on fewer atoms than ESR finds. A real centre that hops or tunnels between like distortions shows their average, and one on another of the host's sites may differ.", "approximate_point_group": "C1", "shells": [{"nucleus": "²⁹Si", "count": 1, "place_Å": "0.57 -1.93 -0.22", "from_the_nearest_atom_with_the_most_spin_Å": 3.02, "neighbours": "3 O at 1.69 to 1.70 Å", "spin_on_each_atom": {"HSE06": 0.089, "DD-PBE0": 0.089, "r²SCAN": 0.086, "PBEsol": 0.092}, "spin_in_its_sphere_in_HSE06": {"s": -0.008, "p": 0.004, "d": 0.012}, "isotropic_a_MHz": {"HSE06": 77.2, "DD-PBE0": 80.1, "r²SCAN": 76.8, "PBEsol": 35.1}, "axial_b_MHz": {"HSE06": -5.76, "DD-PBE0": -5.79, "r²SCAN": -5.99, "PBEsol": -5.14}, "principal_values_in_HSE06_MHz": [86.3, 79.5, 65.7], "axis_of_b_in_HSE06": "-0.49 0.62 -0.61"}, {"nucleus": "¹⁷⁷Hf", "count": 1, "place_Å": "0.63 -2.27 2.66", "from_the_nearest_atom_with_the_most_spin_Å": 3.49, "neighbours": "7 O at 2.11 to 2.28 Å", "spin_on_each_atom": {"HSE06": 0.131, "DD-PBE0": 0.129, "r²SCAN": 0.139, "PBEsol": 0.12}, "spin_in_its_sphere_in_HSE06": {"s": 0.002, "p": 0.003, "d": 0.097}, "isotropic_a_MHz": {"HSE06": 43.9, "DD-PBE0": 44.0, "r²SCAN": 44.1, "PBEsol": 42.6}, "axial_b_MHz": {"HSE06": 4.96, "DD-PBE0": 5.01, "r²SCAN": 4.72, "PBEsol": 5.06}, "principal_values_in_HSE06_MHz": [53.8, 41.3, 36.6], "axis_of_b_in_HSE06": "-0.07 -0.56 0.82"}, {"nucleus": "¹⁷⁷Hf", "count": 1, "role": "the one with the most spin in HSE06", "place_Å": "0.62 0.82 1.02", "neighbours": "6 O at 2.13 to 2.58 Å", "spin_on_each_atom": {"HSE06": 0.344, "DD-PBE0": 0.347, "r²SCAN": 0.315, "PBEsol": 0.29}, "spin_in_its_sphere_in_HSE06": {"s": 0.002, "p": 0.002, "d": 0.266}, "isotropic_a_MHz": {"HSE06": -31.8, "DD-PBE0": -33.0, "r²SCAN": -29.8}, "axial_b_MHz": {"HSE06": -7.53, "DD-PBE0": -7.71, "r²SCAN": -5.88, "PBEsol": -6.9}, "principal_values_in_HSE06_MHz": [-46.8, -25.2, -23.2], "axis_of_b_in_HSE06": "0.72 0.28 -0.63"}, {"nucleus": "¹⁷O", "count": 1, "place_Å": "0.62 3.07 0.77", "from_the_nearest_atom_with_the_most_spin_Å": 2.27, "neighbours": "1 Si at 1.62 Å and 2 Hf at 2.23 to 2.27 Å", "spin_on_each_atom": {"HSE06": 0.024, "DD-PBE0": 0.025, "r²SCAN": 0.023, "PBEsol": 0.025}, "spin_in_its_sphere_in_HSE06": {"s": 0.002, "p": 0.006}, "isotropic_a_MHz": {"HSE06": -20.0, "DD-PBE0": -20.0, "r²SCAN": -20.6, "PBEsol": -21.2}, "core's_part_of_a_in_HSE06_MHz": 0.69, "axial_b_MHz": {"HSE06": -1.59, "DD-PBE0": -1.62, "r²SCAN": -1.65, "PBEsol": -1.65}, "principal_values_in_HSE06_MHz": [-23.2, -18.6, -18.2], "axis_of_b_in_HSE06": "0.61 0.64 0.46", "quadrupole_coupling_eQVzz/h_MHz": {"HSE06": 2.98, "DD-PBE0": 2.97, "r²SCAN": 2.76, "PBEsol": 2.76}, "η_in_HSE06": 0.8}, {"nucleus": "¹⁷O", "count": 1, "place_Å": "0.56 2.23 -2.88", "from_the_nearest_atom_with_the_most_spin_Å": 4.15, "neighbours": "1 Si at 1.70 Å and 2 Hf at 2.09 to 2.22 Å", "spin_on_each_atom": {"HSE06": 0.012, "DD-PBE0": 0.012, "r²SCAN": 0.013, "PBEsol": 0.012}, "spin_in_its_sphere_in_HSE06": {"s": 0.002, "p": 0.006}, "isotropic_a_MHz": {"HSE06": -16.8, "DD-PBE0": -16.7, "r²SCAN": -19.3, "PBEsol": -17.6}, "core's_part_of_a_in_HSE06_MHz": 0.74, "axial_b_MHz": {"HSE06": -1.43, "DD-PBE0": -1.46, "r²SCAN": -1.59, "PBEsol": -1.31}, "principal_values_in_HSE06_MHz": [-19.6, -15.5, -15.2], "axis_of_b_in_HSE06": "-0.46 -0.32 0.83", "quadrupole_coupling_eQVzz/h_MHz": {"HSE06": -3.02, "DD-PBE0": -3.02, "r²SCAN": -2.88, "PBEsol": -2.79}, "η_in_HSE06": 0.83}, {"nucleus": "¹⁷O", "count": 1, "place_Å": "-0.62 -2.24 -1.39", "from_the_nearest_atom_with_the_most_spin_Å": 4.08, "neighbours": "1 Si at 1.70 Å and 2 Hf at 2.08 to 2.22 Å", "spin_on_each_atom": {"HSE06": 0.017, "DD-PBE0": 0.017, "r²SCAN": 0.018, "PBEsol": 0.018}, "spin_in_its_sphere_in_HSE06": {"s": 0.002, "p": 0.007}, "isotropic_a_MHz": {"HSE06": -15.4, "DD-PBE0": -15.5, "r²SCAN": -16.2, "PBEsol": -15.8}, "core's_part_of_a_in_HSE06_MHz": 1.09, "axial_b_MHz": {"HSE06": -1.94, "DD-PBE0": -1.98, "r²SCAN": -2.07, "PBEsol": -1.82}, "principal_values_in_HSE06_MHz": [-19.3, -13.7, -13.3], "axis_of_b_in_HSE06": "0.35 0.85 0.40", "quadrupole_coupling_eQVzz/h_MHz": {"HSE06": -2.92, "DD-PBE0": -2.93, "r²SCAN": -2.78, "PBEsol": -2.66}, "η_in_HSE06": 0.99}, {"nucleus": "²⁹Si", "count": 1, "place_Å": "0.37 1.02 -1.71", "from_the_nearest_atom_with_the_most_spin_Å": 2.75, "neighbours": "3 O at 1.68 to 1.70 Å", "spin_on_each_atom": {"HSE06": 0.096, "DD-PBE0": 0.096, "r²SCAN": 0.101, "PBEsol": 0.097}, "spin_in_its_sphere_in_HSE06": {"s": 0.001, "p": 0.012, "d": 0.009}, "isotropic_a_MHz": {"HSE06": -6.03, "DD-PBE0": -6.15, "r²SCAN": -14.0, "PBEsol": -10.2}, "axial_b_MHz": {"HSE06": -6.3, "DD-PBE0": -6.32, "r²SCAN": -6.86, "PBEsol": -6.15}, "principal_values_in_HSE06_MHz": [-18.6, 2.7, -2.16], "axis_of_b_in_HSE06": "-0.48 0.88 0.03"}, {"nucleus": "¹⁷O", "count": 1, "place_Å": "0.59 2.29 3.14", "from_the_nearest_atom_with_the_most_spin_Å": 2.58, "neighbours": "1 Si at 1.60 Å and 2 Hf at 2.05 to 2.58 Å", "spin_on_each_atom": {"HSE06": 0.013, "DD-PBE0": 0.013, "r²SCAN": 0.012, "PBEsol": 0.012}, "spin_in_its_sphere_in_HSE06": {"s": 0.001, "p": 0.005}, "isotropic_a_MHz": {"HSE06": -12.3, "DD-PBE0": -12.4, "r²SCAN": -12.5, "PBEsol": -11.0}, "core's_part_of_a_in_HSE06_MHz": 0.66, "axial_b_MHz": {"HSE06": -1.25, "DD-PBE0": -1.28, "r²SCAN": -1.34, "PBEsol": -1.19}, "principal_values_in_HSE06_MHz": [-14.8, -11.1, -11.0], "axis_of_b_in_HSE06": "-0.11 0.51 0.85", "quadrupole_coupling_eQVzz/h_MHz": {"HSE06": -3.16, "DD-PBE0": -3.16, "r²SCAN": -2.93, "PBEsol": -2.78}, "η_in_HSE06": 0.29}], "agreement_between_methods": {"about": "Each is against HSE06. The overlap is 1 − Σ|s − s′|/Σ(|s| + |s′|) over all atoms, and is 1 where their spins are the same. The counts and the mean are over the shells above that have a principal value of 5 MHz or more in HSE06, and the mean is of the changes' sizes, in the principal value whose axis lies nearest to that of HSE06's largest. DD-PBE0 has nearly HSE06's share of exact exchange in this host, so their agreement is little test.", "DD-PBE0": {"overlap_of_the_atoms'_spins": 0.99, "shells_with_the_same_sign_of_a": "8 of 8", "same_strongest_shell": true, "mean_change_in_the_largest_principal_value_percent": 1}, "r²SCAN": {"overlap_of_the_atoms'_spins": 0.96, "shells_with_the_same_sign_of_a": "8 of 8", "same_strongest_shell": true, "mean_change_in_the_largest_principal_value_percent": 11}, "PBEsol": {"overlap_of_the_atoms'_spins": 0.93, "shells_with_the_same_sign_of_a": "8 of 8", "same_strongest_shell": false, "mean_change_in_the_largest_principal_value_percent": 17}}, "host_crystal": {"space_group": "I4_1/amd", "primitive_cell_Å": ["3.2906 3.2906 2.9854", "-3.2906 -3.2906 2.9854", "3.2906 -3.2906 -2.9854"], "supercell_matrix": [[3, 1, 1], [-1, 0, 2], [-2, -3, -2]], "nearest_image_Å": 13.7}, "run_times": ["a rough start in PBEsol or PBEsol+U, an HSE06 relaxation, and the couplings in HSE06 and then in the three other methods, in VASP (178 atoms): 9,048 s on 16 vCPUs (AMD EPYC)."]}